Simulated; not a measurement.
{"formula": "K3La2PuS6", "space_group": "C2/m", "property": "orbital make-up of the electronic states", "method": {"name": "r²SCAN+rVV10, with Löwdin's projections of the states", "program": "our DFT code", "known_error": "In our tests on 61 crystals, our DFT code and VASP agreed within 0.05 eV on a centre and 1 point on a share nine times in ten, but another choice of orbitals often changes a share by 10 to 60% of itself, and typically moves a centre by 0.1 eV, or by 0.3 for an early metal's d and 0.7 for a metal's p."}, "notes": ["Our DFT code projects the states on free atoms' orbitals, made orthogonal by Löwdin's method, and our own script averages over energy, so counts and shares are approximate.", "A shell's centre is the mean energy of the middle 80% of its filled states, over all its element's atoms, and its marks are the means around their 10% and 90% points. Its count includes its share of the bonds, so a formally empty shell has one too.", "Energies are from the valence-band top, and states are counted down to −12 eV, or −17 for K 3p, La 5d, Pu 6d and S 3p. A shell may have gaps between its marks, so its centre is a mean and needn't be a level. Weight in a distant band can pull a mark far out, and the centre too.", "In reality the 5f states of Pu are much changed by spin–orbit coupling and by correlation, which are left out, so their figures are only a rough guide.", "The shares of the highest filled and the lowest empty state are means over any states that are degenerate with them. Those within 0.3 eV can differ, since a flatter band nearby can outweigh that state.", "The rest of the states lies in shells that aren't named, such as most elements' outer s, or in no orbital, as between the atoms. Most metals' empty p shells aren't projected on, so their neighbours' counts and shares take in part of that weight.", "The d shells of La and Pu are wide enough to take in part of the neighbours' states, so their weight in the filled states can be too high.", "The f shell of La is empty in the free atom, so its count is mixed in from other states, and its weight in the filled states depends much on the projection.", "The remaining notes are on the crystal's structure and ground state.", "A partly filled 5f shell has several states in r²SCAN, and a calculation can end in one that is up to 0.1 eV per atom above the lowest, with another gap and another ranking of the magnetic orders.", "r²SCAN puts the filled 5f levels of plutonium too high and the empty ones too low, so the real gap may be much wider than r²SCAN's.", "With spin–orbit coupling a gap in r²SCAN+rVV10 is usually too narrow, so it needn't be nearer the real one than the gap without.", "r²SCAN+rVV10 can choose the wrong magnetic order, or give one to a crystal that really has none."], "caution": "The crystal's structure or ground state is in some doubt; see the notes after the results.", "structure": {"cell": {"a": 7.31, "b": 12.71, "c": 7.649, "beta": 108.66}, "sites": [["K", "2a", 0, 0, 0], ["K", "4g", 0, 0.3329, 0], ["La", "4h", 0, 0.1666, 0.5], ["Pu", "2d", 0, 0.5, 0.5], ["S", "4i", 0.2441, 0, 0.7099], ["S", "8j", 0.2327, 0.3367, 0.7102]], "relaxed_in": "r²SCAN+rVV10", "starting_structure": "a calculated one from the Alexandria database"}, "values": {"filled_shells": {"K 3p": {"electrons_per_atom": 6.0, "centre_eV": -13.87, "lower_mark_eV": -14.0, "upper_mark_eV": -13.7}, "La 5d": {"electrons_per_atom": 1.7, "centre_eV": null, "lower_mark_eV": null, "upper_mark_eV": -2.2}, "La 4f": {"electrons_per_atom": 0.2, "centre_eV": -2.04, "lower_mark_eV": -4.3, "upper_mark_eV": -1.4}, "Pu 6d": {"electrons_per_atom": 2.0, "centre_eV": null, "lower_mark_eV": null, "upper_mark_eV": -2.3}, "Pu 5f": {"electrons_per_atom": 5.3, "centre_eV": -0.54, "lower_mark_eV": -2.1, "upper_mark_eV": 0.0}, "S 3p": {"electrons_per_atom": 4.9, "centre_eV": -2.48, "lower_mark_eV": -3.4, "upper_mark_eV": -1.7}}, "shares_within_0.3_eV_of_the_valence_band_top_percent": {"Pu 5f": 92, "S 3p": 5, "La 5d": 1, "the rest": 1}, "shares_within_0.3_eV_of_the_conduction_band_bottom_percent": {"Pu 5f": 87, "S 3p": 6, "La 5d": 3, "La 4f": 1, "the rest": 2}, "shares_of_the_highest_filled_state_percent": {"Pu 5f": 98, "S 3p": 2}, "shares_of_the_lowest_empty_state_percent": {"Pu 5f": 89, "La 5d": 4, "S 3p": 4, "La 4f": 1, "the rest": 3}, "other_spins_edge_below_the_valence_band_top_eV": 1.51, "other_spins_edge_above_the_conduction_band_bottom_eV": 0.55, "top_and_bottom_have_opposite_spins": false}, "ground_state": {"method": "r²SCAN+rVV10", "program": "our DFT code", "energy_above_hull_meV_per_atom": 2, "magnetic_order": "ferromagnetic", "kind_of_order_is_decided_in_this_method": false}, "notes_on_the_results": {"notes": ["Part of La 5d lies far down, among the s bands, which pull its lower mark down to −12.1 eV, and can pull its centre too, which comes out at −3.80 eV, so neither is given as a value.", "Part of Pu 6d lies far down, among the s bands, which pull its lower mark down to −12.6 eV, and can pull its centre too, which comes out at −4.79 eV, so neither is given as a value.", "The highest energy at which K 3p holds most of the states is −13.76 eV, and the next band begins 1.05 eV above that.", "The remaining notes are on the crystal's structure and ground state.", "The ground state's moments on plutonium are the spins alone, without the orbital moments that spin–orbit coupling brings. The real moments on plutonium, and their order, may be quite different, or they may vanish.", "The magnetic order is undecided, since the lowest states are too close to rank with confidence. The spins lie 7.3 Å or more apart and hardly couple, so they would be paramagnetic at all but the lowest temperatures."]}, "run_times": {"this_property": ["Our DFT code, r²SCAN+rVV10 single point with density of states (12 atoms, 4×4×4 k-mesh, 648-point k-mesh for the density of states, spin-polarised): 85 s on 16 vCPUs (Intel Xeon)."]}}